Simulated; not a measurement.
{"material": "amorphous SiO₂/largely crystalline HfO₂ with an oxide layer of 50% Ta and 50% V", "family": "dipole layers between amorphous silica and largely crystalline hafnia", "design": {"dopant": "Ta", "codopant": "V", "share": 50}, "added_cations_1e14_per_cm2": {"Ta": 3.63, "V": 3.63}, "method": "Learned potentials made this structure. NEP89 quenched the two films, and PET-MAD relaxed them, and then, with every mass set to 25 u, melted the middle of the stack at 5000 K, held it at 3200 K for 4.5 ps, cooled it to 1400 K in 9 ps and then to 100 K, and relaxed it. r²SCAN at 500 eV (PAW, Γ point, dipole correction) then relaxed it for up to 12 steps, towards 0.12 eV/Å. Atoms tagged 0 stayed where the potentials put them, and those tagged 2 moved as one body. The undoped stacks' and crystalline oxides' values were calculated beforehand in the DFT code, with the same PAW files. A threshold shift is the vacuum step of a blank, which is the same stack with a layer of HfO₂, less this stack's.", "check_against_measurements": "This method missed its check: for six elements, differences between mean shifts were 0.32 V off, where 0.25 was allowed and predicting no change gives 0.44. That supports a large change's direction, and not its size. The other quantities are unchecked. No measured shift was compared for V.", "limits": "There is no silicon channel, gate metal or fixed charge, and the layer was put at the interface by hand. The potentials have no explicit long-range electrostatics. PET-MAD's energies favour large dipoles more than r²SCAN's do, so it probably exaggerates differences between layers. The slab's free faces can set its gap. The melt's height is fixed by an assumed volume for each oxide, which the added thickness mostly repeats.", "note": "This is one small glass. Its step scatters from glass to glass by 0.6 to 1.2 V, depending on the layer, so only the mean of many is a prediction. A state's shares are as the DFT code divides it among the atoms, and another division would give other shares.", "zero_of_the_shifts": "The blank only adds HfO₂ to HfO₂, which should shift nothing, yet its vacuum step lies 0.26 ± 0.05 V from that of the stack with no layer, for an unknown cause. So the zero of these shifts is unsure by about that much, and those from the blank were mostly more negative than the measured ones.", "threshold_shift_of_all_cells_V": {"mean": -0.324, "standard_error": 0.056, "cells": 124, "mean_from_the_stack_with_no_layer": -0.07}, "r2SCAN": {"vacuum_step_hafnia_less_silica_eV": -1.722, "slab_gap_eV": 2.106, "highest_filled_state_shares": {"Si": 0.01, "O": 0.95, "Hf": 0.02, "V": 0.01, "Ta": 0.0}, "lowest_empty_state_shares": {"Si": 0.0, "O": 0.22, "Hf": 0.02, "V": 0.75, "Ta": 0.01}, "threshold_shift_V": -0.37, "largest_force_left_eV_per_angstrom": 0.198, "dopants": {"Ta": {"effective_coordination_number": 4.94, "oxygen_bond_angstrom": 1.931, "share_of_its_oxygens_on_Si": 0.21, "share_of_its_oxygens_on_Hf": 0.53}, "V": {"effective_coordination_number": 3.79, "oxygen_bond_angstrom": 1.736, "share_of_its_oxygens_on_Si": 0.06, "share_of_its_oxygens_on_Hf": 0.59}}, "Si_O_Si_bridges": 45, "oxygens_on_one_Si": 6, "O_O_bonds": 0}, "structure_from_the_learned_potentials": {"cell_angstrom": [10.5, 10.5, 30.0], "elements": "Si O Si Si Si O O O O Si O O Si O O O O O Si O O Si O O Si Si O Si O Si O O O O Si O O Si O Si O O O Si Si O Si Si Si O Si O O O Si O O O O O O O O Si O O O O O Si O O O Hf Hf Hf Hf Hf Hf O Hf O Hf O O O O O Hf Hf O O O O Hf O O O Hf O O O O O Hf O O O O Hf Hf Hf Hf O O O O O O O O Hf O Hf O O O Hf O O O O Hf O O O O Hf O Hf O O Hf O O V O O O O O O Ta Ta V O O Ta O O V Ta O O V O O O O O O O", "tags": "1111011000111011111000110010011000100100011110010011110001100100001101111212212111112121222112222111121212112122121122111121122111221122222212221111111111111111111111111111", "positions_angstrom": [[9.03, 8.704, 11.975], [8.436, 10.194, 11.978], [5.6, 9.286, 10.569], [2.256, 7.254, 9.576], [8.864, 7.868, 6.43], [9.826, 2.06, 11.911], [1.601, 5.927, 10.295], [5.533, 2.681, 6.767], [7.373, 4.471, 6.127], [2.384, 2.802, 8.982], [2.535, 9.459, 13.066], [9.282, 4.029, 10.356], [4.838, 4.831, 11.915], [10.433, 10.126, 8.658], [4.078, 9.506, 9.981], [8.638, 1.208, 9.844], [8.97, 8.092, 10.466], [3.379, 1.75, 9.799], [7.85, 7.523, 9.448], [9.747, 3.645, 5.478], [7.304, 3.575, 8.571], [9.928, 2.061, 5.858], [1.56, 6.833, 12.83], [4.676, 8.594, 14.222], [4.35, 5.27, 8.887], [6.373, 3.944, 7.277], [2.081, 8.333, 10.774], [0.784, 9.171, 7.646], [3.167, 4.187, 8.768], [1.771, 5.529, 11.881], [0.736, 4.303, 12.136], [6.188, 0.344, 5.748], [8.029, 0.079, 7.593], [1.421, 7.861, 8.331], [0.011, 3.288, 11.091], [2.064, 2.247, 7.519], [4.922, 0.519, 8.101], [5.695, 1.986, 12.975], [10.311, 8.581, 6.508], [8.949, 4.845, 6.26], [3.718, 6.763, 8.966], [5.657, 5.954, 12.882], [8.689, 8.962, 20.389], [8.473, 4.584, 9.11], [4.442, 0.572, 9.606], [1.906, 10.106, 6.962], [2.13, 1.106, 6.386], [8.463, 1.226, 11.484], [5.07, 1.144, 6.601], [5.334, 5.141, 7.618], [3.82, 9.964, 13.932], [5.853, 0.429, 10.473], [4.684, 0.644, 13.136], [7.744, 5.93, 9.624], [7.746, 10.481, 5.988], [3.649, 1.097, 5.802], [9.071, 6.394, 5.754], [5.122, 5.077, 10.325], [5.054, 3.248, 12.162], [9.815, 1.931, 7.487], [0.899, 1.515, 5.387], [8.88, 10.155, 17.197], [9.45, 4.824, 7.817], [9.256, 0.728, 8.426], [8.181, 7.773, 7.914], [7.981, 8.925, 5.548], [3.271, 5.062, 12.192], [7.165, 1.831, 12.252], [8.751, 1.072, 5.271], [1.586, 8.388, 12.314], [6.45, 8.295, 9.646], [1.079, 2.874, 9.929], [1.787, 1.058, 20.92], [7.037, 9.13, 24.3], [3.523, 10.204, 20.638], [8.787, 6.545, 23.201], [5.284, 1.294, 23.199], [3.761, 5.111, 20.561], [5.285, 6.543, 23.202], [5.233, 1.004, 21.049], [7.021, 4.964, 20.617], [3.229, 10.443, 15.393], [8.784, 2.371, 19.49], [1.869, 8.98, 20.575], [1.784, 10.424, 24.67], [6.719, 8.997, 18.685], [0.04, 5.137, 22.722], [3.4, 4.769, 15.823], [0.036, 9.132, 24.301], [1.785, 6.544, 23.206], [0.032, 10.386, 22.717], [3.223, 3.402, 19.553], [0.276, 3.39, 19.591], [3.534, 10.381, 22.715], [0.036, 3.88, 24.303], [7.037, 2.407, 22.911], [1.783, 2.73, 24.726], [3.71, 0.826, 18.901], [10.343, 5.018, 20.688], [8.775, 0.946, 21.061], [5.254, 3.001, 17.363], [8.787, 7.981, 24.728], [10.348, 0.96, 19.031], [5.285, 10.422, 24.672], [6.94, 10.179, 20.481], [0.037, 7.662, 22.911], [0.059, 1.179, 15.648], [5.254, 7.145, 17.331], [8.784, 10.423, 24.676], [1.655, 7.452, 19.106], [8.787, 1.294, 23.201], [3.536, 9.13, 24.299], [5.324, 2.496, 19.374], [1.785, 7.984, 24.729], [2.821, 8.734, 17.781], [8.062, 7.781, 12.917], [7.038, 10.38, 22.715], [3.535, 7.656, 22.914], [7.128, 3.559, 19.15], [8.796, 6.271, 21.158], [1.461, 3.208, 17.202], [5.08, 5.103, 16.953], [0.035, 2.414, 22.908], [1.75, 2.061, 19.012], [8.594, 7.734, 17.51], [7.037, 7.657, 22.912], [8.783, 5.172, 24.673], [6.9, 2.762, 16.032], [8.726, 3.752, 20.985], [8.922, 2.845, 17.36], [5.286, 2.73, 24.725], [3.532, 5.129, 22.719], [10.484, 10.105, 20.499], [5.412, 6.37, 21.126], [7.033, 5.131, 22.717], [3.535, 2.407, 22.912], [5.284, 5.171, 24.675], [3.534, 3.878, 24.303], [8.787, 2.731, 24.728], [1.783, 1.296, 23.197], [1.73, 5.965, 20.878], [5.286, 7.981, 24.726], [7.036, 3.878, 24.301], [1.785, 5.173, 24.682], [7.288, 6.61, 19.331], [8.944, 7.587, 19.071], [0.051, 8.858, 12.45], [5.789, 8.723, 12.045], [6.686, 4.793, 16.022], [5.825, 2.536, 14.465], [10.258, 6.36, 19.103], [0.495, 4.623, 15.353], [5.491, 7.39, 19.167], [10.027, 2.95, 15.863], [3.407, 10.177, 17.158], [5.332, 3.746, 21.01], [5.13, 8.97, 20.466], [6.237, 7.691, 13.546], [6.996, 1.135, 19.15], [0.526, 9.075, 16.077], [1.826, 4.731, 16.471], [7.08, 9.508, 16.764], [6.971, 8.35, 15.275], [3.577, 6.985, 19.551], [0.092, 10.34, 16.899], [5.065, 9.924, 17.095], [6.972, 0.691, 16.057], [5.191, 5.241, 18.976], [0.084, 8.795, 18.848], [1.734, 0.567, 17.535], [1.815, 5.985, 17.59], [8.598, 3.045, 14.78]]}, "structure_after_r2SCAN": {"cell_angstrom": [10.5, 10.5, 30.0], "elements": "Si O Si Si Si O O O O Si O O Si O O O O O Si O O Si O O Si Si O Si O Si O O O O Si O O Si O Si O O O Si Si O Si Si Si O Si O O O Si O O O O O O O O Si O O O O O Si O O O Hf Hf Hf Hf Hf Hf O Hf O Hf O O O O O Hf Hf O O O O Hf O O O Hf O O O O O Hf O O O O Hf Hf Hf Hf O O O O O O O O Hf O Hf O O O Hf O O O O Hf O O O O Hf O Hf O O Hf O O V O O O O O O Ta Ta V O O Ta O O V Ta O O V O O O O O O O", "tags": "1111011000111011111000110010011000100100011110010011110001100100001101111212212111112121222112222111121212112122121122111121122111221122222212221111111111111111111111111111", "positions_angstrom": [[9.119, 8.66, 11.899], [8.6, 10.167, 11.962], [5.461, 9.134, 10.525], [2.263, 7.274, 9.582], [8.864, 7.868, 6.43], [9.909, 2.027, 11.875], [1.618, 5.939, 10.298], [5.533, 2.681, 6.767], [7.373, 4.471, 6.127], [2.384, 2.802, 8.982], [2.638, 9.33, 13.15], [9.258, 3.996, 10.354], [4.835, 4.632, 11.867], [10.433, 10.126, 8.658], [4.014, 9.394, 9.776], [8.647, 1.203, 9.833], [9.123, 8.088, 10.379], [3.332, 1.691, 9.787], [7.915, 7.532, 9.45], [9.747, 3.645, 5.478], [7.304, 3.575, 8.571], [9.928, 2.061, 5.858], [1.738, 6.749, 12.859], [4.904, 8.469, 14.233], [4.35, 5.27, 8.887], [6.373, 3.944, 7.277], [2.088, 8.326, 10.813], [0.784, 9.171, 7.646], [3.167, 4.187, 8.768], [1.81, 5.474, 11.856], [0.699, 4.329, 12.119], [6.188, 0.344, 5.748], [8.029, 0.079, 7.593], [1.421, 7.861, 8.331], [0.015, 3.299, 11.072], [2.064, 2.247, 7.519], [4.922, 0.519, 8.101], [5.779, 1.821, 12.918], [10.311, 8.581, 6.508], [8.949, 4.845, 6.26], [3.718, 6.763, 8.966], [5.689, 5.667, 12.874], [9.082, 8.221, 20.146], [8.471, 4.585, 9.108], [4.381, 0.494, 9.579], [1.906, 10.106, 6.962], [2.13, 1.106, 6.386], [8.56, 1.189, 11.462], [5.07, 1.144, 6.601], [5.334, 5.141, 7.618], [3.998, 9.793, 13.924], [5.689, 0.284, 10.574], [4.784, 0.483, 13.114], [7.772, 5.941, 9.653], [7.746, 10.481, 5.988], [3.649, 1.097, 5.802], [9.071, 6.394, 5.754], [5.136, 4.983, 10.304], [5.055, 3.065, 12.159], [9.815, 1.931, 7.487], [0.899, 1.515, 5.387], [9.131, 9.368, 16.908], [9.45, 4.824, 7.817], [9.256, 0.728, 8.426], [8.181, 7.773, 7.914], [7.981, 8.925, 5.548], [3.266, 4.854, 12.117], [7.215, 1.749, 12.139], [8.751, 1.072, 5.271], [1.658, 8.303, 12.373], [6.557, 8.356, 9.671], [1.081, 2.911, 9.914], [2.09, 0.291, 20.737], [7.323, 8.328, 24.11], [3.815, 9.434, 20.464], [9.073, 5.744, 23.011], [5.571, 0.492, 23.009], [4.016, 4.364, 20.373], [5.571, 5.741, 23.012], [5.539, 0.209, 20.866], [7.302, 4.165, 20.448], [3.584, 10.22, 15.453], [9.084, 1.632, 19.329], [2.153, 8.211, 20.374], [2.07, 9.623, 24.48], [7.241, 8.07, 18.521], [0.326, 4.335, 22.532], [3.691, 4.059, 15.623], [0.322, 8.33, 24.111], [2.071, 5.742, 23.016], [0.319, 9.584, 22.527], [3.514, 2.656, 19.379], [0.57, 2.698, 19.42], [3.82, 9.58, 22.525], [0.322, 3.078, 24.113], [7.323, 1.605, 22.721], [2.07, 1.929, 24.536], [4.009, 0.108, 18.75], [10.629, 4.337, 20.493], [9.036, 0.18, 20.874], [5.539, 2.251, 17.215], [9.073, 7.179, 24.538], [10.618, 0.278, 18.881], [5.571, 9.62, 24.482], [7.286, 9.392, 20.279], [0.323, 6.861, 22.721], [0.435, 0.414, 15.635], [5.493, 6.385, 17.125], [9.07, 9.621, 24.486], [1.936, 6.784, 18.815], [9.073, 0.493, 23.01], [3.822, 8.328, 24.109], [5.593, 1.712, 19.212], [2.072, 7.182, 24.539], [3.13, 8.024, 17.522], [7.981, 7.759, 12.658], [7.324, 9.578, 22.525], [3.821, 6.854, 22.724], [7.383, 2.738, 19.003], [9.01, 5.494, 20.984], [1.783, 2.484, 17.039], [5.4, 4.316, 16.768], [0.322, 1.612, 22.718], [2.013, 1.359, 18.846], [9.029, 6.878, 17.207], [7.323, 6.855, 22.722], [9.069, 4.37, 24.482], [7.26, 2.086, 15.917], [9.028, 3.008, 20.798], [9.233, 2.121, 17.219], [5.572, 1.928, 24.535], [3.818, 4.328, 22.529], [10.81, 9.365, 20.271], [5.711, 5.618, 20.911], [7.32, 4.329, 22.527], [3.821, 1.605, 22.722], [5.57, 4.37, 24.485], [3.821, 3.077, 24.112], [9.074, 1.929, 24.538], [2.069, 0.494, 23.007], [2.036, 5.176, 20.736], [5.572, 7.18, 24.536], [7.322, 3.076, 24.11], [2.072, 4.372, 24.492], [7.587, 5.709, 19.009], [9.022, 6.817, 18.79], [0.092, 8.683, 12.534], [5.42, 8.309, 11.891], [7.142, 4.092, 16.102], [6.059, 2.269, 14.419], [10.55, 5.82, 19.051], [0.816, 3.819, 15.14], [5.755, 6.588, 18.935], [10.361, 2.145, 15.728], [3.698, 9.547, 17.093], [5.598, 2.984, 20.824], [5.416, 8.227, 20.135], [6.257, 7.426, 13.382], [7.29, 0.284, 18.904], [0.839, 8.322, 15.791], [2.121, 3.998, 16.26], [7.278, 8.885, 16.579], [7.131, 7.684, 15.142], [3.831, 6.222, 19.32], [0.387, 9.421, 16.818], [5.399, 9.198, 17.12], [7.152, 0.016, 15.778], [5.45, 4.49, 18.777], [0.515, 8.27, 18.44], [2.025, -0.223, 17.497], [2.006, 5.269, 17.359], [8.915, 2.161, 14.641]]}, "run_times": ["melt and quench of 2 cells with the learned potential PET-MAD, 64 runs (172 atoms): 1,992 to 7,139 s each on 4 vCPUs (AMD EPYC, Intel Xeon).", "r²SCAN relaxation, 128 runs (172 atoms): 123 to 1,000 s each on 16 vCPUs (AMD EPYC, Intel Xeon).", "HSE06 single point, 4 runs (172 atoms): 624 to 1,039 s each on 16 vCPUs (AMD EPYC, Intel Xeon)."]}